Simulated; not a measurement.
{"formula": "Ca2CoIr", "space_group": "R3m", "property": "one free layer's structure and bands, and the energy to peel it off the crystal", "method": {"name": "r²SCAN+rVV10", "program": "dft", "known_error": "Layers with moments or a Hubbard U are all but untested against measurement, and in our tests of r²SCAN+rVV10 on others its exfoliation energies lay within the wide scatter of measurements for three crystals and 35% under the one measurement for a fourth, and of gapless layers only graphene has been compared, whose work function it put 0.3 eV too low."}, "notes": ["The layer's values leave out spin–orbit coupling.", "The free layer keeps the order of spins that it has within the crystal, though the crystal as a whole is antiferromagnetic, and no other was tried.", "r²SCAN can give a metal moments that the real one lacks, so the layer's may be false, and so may the bands that it has with them.", "The crystal's spins or orbitals distort it. The bulk structure given here averages that out, but the layer keeps it, and its strain and contacts are counted from the distorted crystal.", "The layer was relaxed with about 14 Å of vacuum between its images, keeping its symmetry, and wasn't tested for distortions or unstable vibrations. Its cell is converged to about 0.3% by its stress, with any steps made between relaxations in fixed cells.", "The space group and the ground state are the bulk crystal's, as are the sizes of the errors in the later notes, though their warnings about the method hold for the layer too.", "The remaining notes are on the crystal's structure and ground state.", "r²SCAN puts the magnetic metals Cr, Fe and Co too low in energy beside many of their compounds, so one that has been made can seem unstable, most of all where that element is among its competing phases.", "r²SCAN+rVV10 can give a metal moments that are too large, or that the real one lacks, and can choose the wrong order."], "caution": "Some of these results are doubtful; see the notes after them.", "structure": {"free_layer": {"layer_group_in_its_standard_setting": "p-6m2", "cell": {"a": 4.094, "b": 4.094, "gamma": 120.0}, "columns": ["element", "x", "y", "height_Å", "moment_within_its_sphere_μB"], "atoms": [["Ca", 0.0, 0.0, -1.857, 0.01], ["Ca", 0.0, 0.0, 1.857, 0.01], ["Co", 0.6667, 0.3333, 0.0, -1.58], ["Ir", 0.3333, 0.6667, 0.0, -0.39]], "relaxed_in": "r²SCAN+rVV10"}, "bulk_crystal": {"cell": {"a": 4.059, "c": 22.262}, "sites": [["Ca", "3a", 0, 0, 0], ["Ca", "3a", 0, 0, 0.1726], ["Co", "3a", 0, 0, 0.4192], ["Ir", "3a", 0, 0, 0.7534]], "relaxed_in": "r²SCAN+rVV10", "starting_structure": "a calculated one from the Alexandria database"}}, "values": {"exfoliation_energy_meV_per_Å2": 46.8, "exfoliation_energy_meV_per_atom": 167, "layer_band_gap_eV": 0.0, "layer_states_at_fermi_level_per_eV_per_atom": 0.53, "layer_work_function_eV": 2.91, "layer_magnetic_order": "ferromagnetic", "layer_net_moment_μB_per_formula_unit": 2.25, "layer_thickness_between_outermost_nuclei_Å": 3.71, "layer_strain_when_freed_percent": 0.9, "layer_spacing_in_the_crystal_Å": 7.42, "shortest_contact_between_layers_Å": 4.23}, "ground_state": {"method": "r²SCAN+rVV10", "program": "dft", "energy_above_hull_meV_per_atom": 79, "magnetic_order": "antiferromagnetic"}, "notes_on_the_results": {"notes": ["Those differ slightly, which adds to the error of any difference between the runs, and can by itself fail a check.", "The shortest contact between the crystal's layers is Ca–Ca, which may be partly a chemical bond, unlike those in the van der Waals crystals of our tests.", "The remaining notes are on the crystal's structure and ground state.", "In its magnetic order, a distortion shifts atoms by up to 0.06 Å, which is averaged out in the structure that is given."]}, "run_times": {"this_property": ["r²SCAN+rVV10 single point, 3 runs (16 atoms, 588 k-points, spin-polarised): 89 s to 4.7 min each on 16 vCPUs (AMD EPYC), summing to 11 min.", "r²SCAN+rVV10 single point, 3 runs (4 atoms, 196 k-points, spin-polarised, cell with vacuum): 34 to 46 s each on 4 vCPUs (AMD EPYC), summing to 1.9 min.", "r²SCAN+rVV10 relaxation in a fixed cell, 6 runs (4 atoms, 196 k-points, spin-polarised, cell with vacuum): from 41 s to 58 s (both of those: 4 steps) on 16 vCPUs, summing to 5.0 min.", "r²SCAN+rVV10 single point with band energies (4 atoms, 196 k-points, bands at 96 k-points, spin-polarised, cell with vacuum): 47 s on 16 vCPUs (AMD EPYC).", "Together these used 4.5 vCPU-hours."]}}